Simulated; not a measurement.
{"formula": "K2CeSc2Se6", "space_group": "C2/m", "property": "band gap", "method": {"name": "HSE06, without phonons or spin–orbit coupling, but for the values that name the coupling", "program": "dft", "known_error": "In our three tests on gaps that end in an empty f level, HSE06 without spin–orbit coupling lay 0 to 1.1 eV above the measured optical gap."}, "notes": ["The change that spin–orbit coupling makes to the gap is from HSE06 made self-consistent with it.", "Coordinates of k are in the reciprocal axes of the conventional cell.", "The remaining notes are on the crystal's structure and ground state.", "r²SCAN leaves the 4f electron of trivalent Ce at the Fermi level, which can make an insulator a metal. A partly filled 4f shell has several states in r²SCAN, and a calculation can end in one that is up to 0.1 eV per atom above the lowest."], "caution": "The crystal's structure or ground state is in some doubt; see the notes after the results.", "structure": {"cell": {"a": 6.902, "b": 12.05, "c": 8.007, "beta": 106.48}, "sites": [["K", "4g", 0, 0.164, 0], ["Ce", "2c", 0, 0, 0.5], ["Sc", "4h", 0, 0.333, 0.5], ["Se", "4i", 0.2823, 0, 0.3015], ["Se", "8j", 0.2375, 0.1726, 0.6979]], "relaxed_in": "r²SCAN+rVV10", "starting_structure": "a calculated one from the Alexandria database"}, "values": {"band_gap_eV": 1.94, "gap_type": "indirect", "valence_top_at": "Γ", "conduction_bottom_at": "zone-boundary point k = (0.5, 0.5, −0.5)", "least_direct_gap_eV": 2.03, "least_direct_gap_at": "zone-boundary point k = (0, 0, 0.5)", "band_gap_with_spin_orbit_eV": 1.75, "least_direct_gap_with_spin_orbit_eV": 1.83}, "ground_state": {"method": "r²SCAN+rVV10", "program": "dft", "energy_above_hull_meV_per_atom": 33, "band_gap_eV": 1.04, "magnetic_order": "none"}, "notes_on_the_results": {"notes": ["The remaining notes are on the crystal's structure and ground state.", "Its Ce comes out tetravalent, with no moment, which is doubtful in a compound without N, O, F or Cl: in our tests Ce was trivalent in all 30 such compounds that had a gap and a measured structure, though most of their formulas ask for that. So the real crystal, if it exists, may have moments on Ce, and then a narrower gap or none, whatever the method's usual error."]}, "run_times": {"this_property": ["HSE06 single point with band energies, 2 runs (11 atoms): 88 s (18 k-points, bands at 4 k-points) and 3.1 min (48 k-points, bands at 3 k-points) on 16 vCPUs (AMD EPYC).", "r²SCAN+SOC single point with band energies (11 atoms, 3×3×3 k-mesh, with a search for the band edges over many further k-points): 7 s on 16 vCPUs (AMD EPYC).", "HSE06+SOC single point with band energies (11 atoms, 18 k-points, bands at 1 k-point): 6.1 min on 32 vCPUs (AMD EPYC).", "r²SCAN single point, 2 runs (11 atoms): 9 s (30 k-points) and 18 s (120 k-points) on 4 vCPUs (AMD EPYC).", "r²SCAN single point with band energies (11 atoms, 30 k-points, bands at 77 k-points): 11 s on 16 vCPUs (AMD EPYC).", "r²SCAN single point with band energies (11 atoms, 30 k-points, bands at 45 k-points): 21 s on 4 vCPUs (AMD EPYC).", "Together these used 4.6 vCPU-hours."]}}